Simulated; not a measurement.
{"formula": "BaRuIn3", "space_group": "Pm-3m", "property": "magnetic moments under pressure", "method": {"name": "r²SCAN, from cells of slightly less and more volume with the shape and atoms relaxed, at 0 K", "program": "dft", "known_error": "In our tests of r²SCAN on three strongly magnetic metals, the net moment's fall with pressure was within 12% of the measured one in two of them, but three times too small in YFe₂, and in 29 crystals whose d ln m/d ln V was 1 or more, another meta-GGA found no magnetic order in half, and typically differed by a factor of two in the rest."}, "caution": "The crystal's structure or ground state is in some doubt; see the notes after the results.", "values": {"log_moment_slope_with_log_volume": 3.6, "hydrostatic_bulk_modulus_GPa": 65.8}, "structure": {"cell": {"a": 5.186}, "sites": [["Ba", "1a", 0, 0, 0], ["Ru", "1b", 0.5, 0.5, 0.5], ["In", "3c", 0, 0.5, 0.5]], "relaxed_in": "r²SCAN", "starting_structure": "a calculated one from the Alexandria database"}, "ground_state": {"method": "r²SCAN", "program": "dft", "energy_above_hull_meV_per_atom": 63, "magnetic_order": "ferromagnetic"}, "notes_on_the_results": {"notes": ["With 2% less and more volume (steps of 0.02 in ln V), and the shape and atoms relaxed, in the same magnetic order, the pressure changes by +1.38 and −1.25 GPa, which is a bulk modulus of 65.8 GPa.", "The integral of the spin density's size, which is 0.13 μB per atom, changes by −6.99% when squeezed and by +7.40% when stretched, so d ln m/d ln V is 3.60. The net moment changes by −0.034 and +0.035 μB per formula unit.", "The remaining notes are on the crystal's structure and ground state.", "DFT often gives a metal weak moments that the real one lacks, so this one's may not be real."]}, "run_times": {"this_property": ["r²SCAN relaxation in a fixed cell, 3 runs (5 atoms, 686 k-points, spin-polarised, 1 step): 7 to 16 s each on 16 vCPUs (Intel Xeon), summing to 33 s."]}}